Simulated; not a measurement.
{"material": "amorphous Hf₀.₈Mg₀.₂O₁.₁N₀.₄₇ on Si", "family": "amorphous insulators on silicon, germanium and other cubic channels", "design": {"channel": "Si", "host": "Hf", "guest": "Mg", "share": 0.2, "nitrogen": 0.3}, "what": "one cell of amorphous Hf₀.₈Mg₀.₂O₁.₁N₀.₄₇", "formula": "Hf32Mg8N18O45", "method": "Quenched from the melt with the learned potential PET-MAD, which also gave the vibrations, and relaxed with its cell in r²SCAN (our DFT code). The gap with vibrations is from one snapshot, so its difference from the gap at rest is noisy. A gap is at Γ. It passes over one filled level for every 20 anions, and up to as many empty ones that are spread over fewer than ten atoms. The optical permittivity is from r²SCAN in VASP.", "check_against_measurements": {"summary": "This method failed its check, against internal photoemission from one group on 12 channels and photoemission from seven groups on silicon. Between channels, a change in the insulator's conduction edge over the channel's valence edge was 0.68 eV off (root mean square), where 0.5 was allowed and predicting no change gives 0.70. A change of insulator was 0.69 eV off for electrons, against 0.64, and 0.87 for holes, against 0.92. Without silica, both were about twice as far off as predicting no change. Against internal photoemission, the conduction edges of insulators other than silica lay 0.5 eV too low on silicon, on average, and 0.5 eV too high on germanium. Barriers for holes were 0.7 eV too high on average, and Al₂O₃'s and HfO₂'s on silicon 0.9 to 2.3 eV too high. Nine of the alloy channels weren't compared, SiGe among them. The channel's gap, which the barrier for electrons subtracts, is unchecked, as are the density, the permittivity and the bonds.", "properties": {}}, "caveats": ["By our own rule, a cell is partly crystallised if its cations' strongest Bragg peak is over half a perfect crystal's. Glassy ones have 0.15 to 0.4 of it, and some lie between.", "The hybrid's gaps of these glasses can miss those of real films by about 2 eV either way. Silica's is 9.9 eV against a measured 8.9 (Afanas'ev and Stesmans, 2000)."], "quench_ps": 13.8, "partly_crystallised": false, "density_g_cm3": 8.353, "optical_permittivity_zz": 4.598, "gap_ev": {"r2scan": 3.419, "hse06": 4.234, "dielectric_dependent_pbe0": 4.723, "dielectric_dependent_pbe0_with_vibrations": 4.665}, "cations": {"Hf": {"anions_around": 5.844, "median_bond_angstrom": 2.122}, "Mg": {"anions_around": 4.75, "median_bond_angstrom": 2.046}}, "largest_force_left_ev_angstrom": 0.043, "structure_from_learned_potential": {"lattice_angstrom": [[11.1, 0.0, 0.0], [0.0, 11.1, 0.0], [0.0, 0.0, 11.1]], "sites_fractional": [["O", 0.5239, 0.8278, 0.7307], ["O", 0.3185, 0.5664, 0.7107], ["Mg", 0.4421, 0.5793, 0.0288], ["O", 0.037, 0.8162, 0.1776], ["Hf", 0.1925, 0.1604, 0.4825], ["Hf", 0.3622, 0.7895, 0.2534], ["N", 0.6051, 0.3319, 0.7519], ["Hf", 0.213, 0.4249, 0.2791], ["O", 0.6594, 0.2383, 0.9855], ["N", 0.0407, 0.9148, 0.9406], ["Hf", 0.3358, 0.0344, 0.0217], ["O", 0.7213, 0.9032, 0.4758], ["Hf", 0.1657, 0.8656, 0.5404], ["O", 0.5065, 0.7108, 0.9325], ["N", 0.787, 0.8081, 0.9422], ["Hf", 0.8048, 0.5929, 0.3805], ["Hf", 0.9773, 0.6061, 0.5985], ["Hf", 0.0304, 0.2138, 0.2126], ["N", 0.4084, 0.2113, 0.9962], ["Hf", 0.1958, 0.5438, 0.8377], ["O", 0.5958, 0.0346, 0.7747], ["Mg", 0.692, 0.2775, 0.3472], ["Mg", 0.3013, 0.6266, 0.5447], ["Hf", 0.6304, 0.0064, 0.1545], ["O", 0.418, 0.6246, 0.2025], ["O", 0.7375, 0.5452, 0.7934], ["O", 0.503, 0.9785, 0.5234], ["O", 0.2502, 0.714, 0.8901], ["N", 0.0624, 0.0136, 0.4443], ["N", 0.1167, 0.2842, 0.357], ["Mg", 0.392, 0.7181, 0.7817], ["N", 0.9902, 0.5158, 0.4284], ["N", 0.5756, 0.1586, 0.2414], ["Hf", 0.8616, 0.6472, 0.8875], ["N", 0.5221, 0.9771, 0.0123], ["O", 0.0386, 0.5089, 0.7369], ["O", 0.3168, 0.4979, 0.4076], ["O", 0.5633, 0.4494, 0.0234], ["O", 0.8711, 0.3862, 0.6285], ["N", 0.0511, 0.2369, 0.5887], ["Hf", 0.9587, 0.0706, 0.6037], ["Hf", 0.9862, 0.5191, 0.1045], ["Hf", 0.2384, 0.3065, 0.0066], ["Hf", 0.4144, 0.9739, 0.6867], ["N", 0.5085, 0.9118, 0.2835], ["O", 0.0485, 0.9217, 0.6803], ["O", 0.1901, 0.1173, 0.154], ["Hf", 0.0625, 0.6879, 0.345], ["O", 0.5714, 0.4008, 0.2756], ["Hf", 0.4649, 0.0944, 0.3832], ["Hf", 0.7026, 0.4073, 0.9122], ["O", 0.8636, 0.3184, 0.8721], ["O", 0.1421, 0.5777, 0.2115], ["O", 0.9123, 0.7275, 0.7305], ["O", 0.9057, 0.6198, 0.2298], ["O", 0.9791, 0.1268, 0.7923], ["N", 0.9235, 0.7806, 0.4288], ["O", 0.5389, 0.4642, 0.5331], ["Hf", 0.5749, 0.8181, 0.4217], ["Hf", 0.491, 0.5387, 0.356], ["O", 0.7712, 0.8992, 0.2238], ["O", 0.3015, 0.4789, 0.9711], ["O", 0.3151, 0.8237, 0.6349], ["Hf", 0.9446, 0.3422, 0.4538], ["N", 0.7775, 0.6281, 0.5601], ["O", 0.792, 0.0471, 0.0426], ["Mg", 0.6811, 0.0459, 0.5887], ["O", 0.3412, 0.3529, 0.1779], ["Hf", 0.8922, 0.9028, 0.0767], ["Mg", 0.8271, 0.1543, 0.9121], ["O", 0.4173, 0.1711, 0.7126], ["Mg", 0.8121, 0.805, 0.5938], ["O", 0.5987, 0.1972, 0.4996], ["O", 0.8169, 0.9697, 0.6822], ["O", 0.9708, 0.0304, 0.2164], ["O", 0.2374, 0.0437, 0.6309], ["Hf", 0.4897, 0.2971, 0.6001], ["O", 0.1936, 0.1398, 0.9308], ["N", 0.0353, 0.6277, 0.9678], ["Hf", 0.149, 0.9645, 0.2549], ["N", 0.0834, 0.3568, 0.1124], ["Hf", 0.6004, 0.8542, 0.8941], ["O", 0.638, 0.6606, 0.3411], ["O", 0.8234, 0.5111, 0.0144], ["O", 0.3183, 0.9615, 0.8535], ["O", 0.8328, 0.1031, 0.4789], ["O", 0.4324, 0.7074, 0.4397], ["Hf", 0.5344, 0.1845, 0.8561], ["Hf", 0.7093, 0.4719, 0.6208], ["Hf", 0.1413, 0.7806, 0.0144], ["Hf", 0.001, 0.3215, 0.7528], ["O", 0.8756, 0.2714, 0.2919], ["Hf", 0.5158, 0.3039, 0.1246], ["O", 0.1539, 0.3545, 0.8481], ["O", 0.3655, 0.2329, 0.4742], ["N", 0.211, 0.8131, 0.3552], ["O", 0.7611, 0.4193, 0.4341], ["Mg", 0.9139, 0.8883, 0.8033], ["Hf", 0.1427, 0.0194, 0.8145], ["O", 0.2921, 0.0488, 0.3588], ["Hf", 0.8769, 0.9483, 0.3703], ["N", 0.1262, 0.6864, 0.5399], ["N", 0.2726, 0.8803, 0.1192]]}, "structure_after_r2scan": {"lattice_angstrom": [[11.032, 0.036, 0.291], [0.036, 11.194, -0.08], [0.291, -0.08, 11.081]], "sites_fractional": [["O", 0.53, 0.8316, 0.7221], ["O", 0.3231, 0.5665, 0.7036], ["Mg", 0.4414, 0.5796, 0.0223], ["O", 0.038, 0.8153, 0.179], ["Hf", 0.1905, 0.1602, 0.4828], ["Hf", 0.3685, 0.7925, 0.2461], ["N", 0.6043, 0.3395, 0.7466], ["Hf", 0.2028, 0.4265, 0.281], ["O", 0.6609, 0.2382, 0.977], ["N", 0.0448, 0.9117, 0.9425], ["Hf", 0.3329, 0.0361, 0.0247], ["O", 0.7151, 0.8932, 0.4857], ["Hf", 0.1717, 0.8635, 0.5427], ["O", 0.5124, 0.7088, 0.9234], ["N", 0.7864, 0.8101, 0.9493], ["Hf", 0.804, 0.6001, 0.3824], ["Hf", 0.9763, 0.5978, 0.5995], ["Hf", 0.0303, 0.2098, 0.2115], ["N", 0.4091, 0.2109, 0.9946], ["Hf", 0.1992, 0.5434, 0.8366], ["O", 0.5885, 0.0394, 0.768], ["Mg", 0.6896, 0.2842, 0.3444], ["Mg", 0.2943, 0.6187, 0.5413], ["Hf", 0.6296, 0.004, 0.1529], ["O", 0.4259, 0.627, 0.1988], ["O", 0.7381, 0.5483, 0.7973], ["O", 0.5001, 0.9851, 0.524], ["O", 0.2611, 0.7082, 0.8924], ["N", 0.0633, 0.0057, 0.4503], ["N", 0.1146, 0.2762, 0.3542], ["Mg", 0.3988, 0.7174, 0.7714], ["N", 0.0029, 0.5117, 0.4212], ["N", 0.5701, 0.1578, 0.236], ["Hf", 0.8597, 0.6475, 0.8925], ["N", 0.5233, 0.971, 0.0146], ["O", 0.0506, 0.5074, 0.7308], ["O", 0.3126, 0.4967, 0.4019], ["O", 0.5604, 0.4479, 0.0243], ["O", 0.8786, 0.4029, 0.629], ["N", 0.0404, 0.2336, 0.5862], ["Hf", 0.9562, 0.0651, 0.6083], ["Hf", 0.9882, 0.5174, 0.1001], ["Hf", 0.2404, 0.3093, 0.0004], ["Hf", 0.4121, 0.9797, 0.6909], ["N", 0.5106, 0.9122, 0.2889], ["O", 0.0508, 0.9214, 0.6844], ["O", 0.1947, 0.11, 0.1565], ["Hf", 0.0667, 0.6875, 0.3423], ["O", 0.5727, 0.4013, 0.2718], ["Hf", 0.4648, 0.0971, 0.3845], ["Hf", 0.7037, 0.411, 0.9107], ["O", 0.8648, 0.3206, 0.8696], ["O", 0.1448, 0.5783, 0.2009], ["O", 0.9133, 0.7228, 0.733], ["O", 0.9066, 0.6158, 0.2284], ["O", 0.9801, 0.1277, 0.7963], ["N", 0.9146, 0.7725, 0.4217], ["O", 0.5366, 0.4681, 0.5303], ["Hf", 0.5636, 0.8205, 0.4318], ["Hf", 0.4905, 0.5412, 0.3522], ["O", 0.7692, 0.9015, 0.2287], ["O", 0.3068, 0.4761, 0.9617], ["O", 0.3162, 0.8289, 0.6398], ["Hf", 0.9443, 0.3433, 0.4524], ["N", 0.7776, 0.6271, 0.5657], ["O", 0.7996, 0.0494, 0.0476], ["Mg", 0.6789, 0.0386, 0.5945], ["O", 0.3365, 0.356, 0.1754], ["Hf", 0.8947, 0.9035, 0.0802], ["Mg", 0.8305, 0.1604, 0.9205], ["O", 0.4155, 0.1797, 0.7139], ["Mg", 0.8055, 0.8, 0.6024], ["O", 0.595, 0.2021, 0.4923], ["O", 0.8149, 0.961, 0.6916], ["O", 0.9717, 0.0278, 0.2236], ["O", 0.2369, 0.0505, 0.6359], ["Hf", 0.4845, 0.3037, 0.5965], ["O", 0.1892, 0.1433, 0.9358], ["N", 0.0376, 0.6274, 0.9627], ["Hf", 0.1495, 0.9625, 0.2594], ["N", 0.0834, 0.355, 0.1139], ["Hf", 0.6025, 0.8532, 0.8893], ["O", 0.6379, 0.662, 0.3487], ["O", 0.824, 0.51, 0.0153], ["O", 0.3165, 0.9651, 0.8567], ["O", 0.8283, 0.0914, 0.4897], ["O", 0.4249, 0.7057, 0.4403], ["Hf", 0.5358, 0.1931, 0.8483], ["Hf", 0.7057, 0.4731, 0.6217], ["Hf", 0.1455, 0.7797, 0.0148], ["Hf", 0.0049, 0.3257, 0.7495], ["O", 0.8734, 0.267, 0.2952], ["Hf", 0.512, 0.3026, 0.1236], ["O", 0.1556, 0.3548, 0.8446], ["O", 0.3601, 0.2362, 0.4786], ["N", 0.2137, 0.8125, 0.3528], ["O", 0.7634, 0.4226, 0.4369], ["Mg", 0.9176, 0.8829, 0.8067], ["Hf", 0.1401, 0.025, 0.8178], ["O", 0.292, 0.0505, 0.3586], ["Hf", 0.8708, 0.941, 0.3746], ["N", 0.1228, 0.6895, 0.5378], ["N", 0.2756, 0.878, 0.1171]]}, "run_times": ["r²SCAN and HSE06 on the channel's crystal in our DFT code (8 atoms): 26 s on 16 vCPUs (Intel Xeon).", "melt, quench and vibrations of the glass with PET-MAD, 6 runs (103 atoms): 2,665 to 5,043 s each on 4 vCPUs (AMD EPYC).", "r²SCAN relaxation of the glass in our DFT code, 6 runs (103 atoms): 160 to 564 s each on 16 vCPUs (AMD EPYC, Intel Xeon).", "levels of the glass in our DFT code, once with HSE06 and twice with dielectric-dependent PBE0, 6 runs (103 atoms): 505 to 885 s each on 16 vCPUs (AMD EPYC, Intel Xeon).", "melt and quench of the insulator on the channel with PET-MAD, 10 runs (220 atoms): 639 to 3,434 s each on 16 vCPUs (AMD EPYC, Intel Xeon).", "r²SCAN relaxation of the stack in our DFT code, 10 runs (220 atoms): 149 to 372 s each on 16 vCPUs (AMD EPYC, Intel Xeon)."]}